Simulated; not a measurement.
{"formula": "MnTaO4", "space_group": "P-1", "property": "relaxed structure and formation energy", "method": {"name": "r²SCAN+U (U = 1.7 eV on Mn)", "program": "dft", "known_error": "On oxides and halides with a U in our tests, it missed measured formation enthalpies by 0.03 eV per atom and volumes by 1% on average. Its competing phases and elements may have used any of our builds. Put on one zero, their energies agreed within 0.13 meV per atom in nine of ten, but about one magnetic run in fifty ended in another state."}, "notes": ["A learned potential took the relaxation's first steps, and DFT finished it. No distortion of lower symmetry was looked for, except any that an order of spins or orbitals brings, so the crystal may be unstable against one.", "The values with spin–orbit coupling rest on a further run, with no atom moved and the spins started along c. All the others leave it out.", "The hull is built from a list of measured and predicted phases of these elements, in the same method. Most of those were relaxed by a learned potential and then loosely by DFT, which in a few left the potential's cell as it was.", "The energies of the metals with a U, and of O₂, F₂ and Cl₂, each have a shift that is fitted to measured formation enthalpies.", "A label such as O1 counts that element's sites, in the structure's order.", "The formation energy is relative to Mn's fitted energy, bcc Ta and O₂'s fitted energy.", "The relaxed crystal is itself among the listed phases, one from the Materials Project.", "Its gap is called direct or indirect in the zone of the magnetic cell, which is twice as large as the crystal's primitive cell and folds its bands.", "In our tests on oxides, the gap in r²SCAN with a U missed measured ones by 0.5 eV on average, and was about as often too wide as too narrow.", "r²SCAN+U can choose the wrong magnetic order, or give one to a crystal that really has none."], "caution": "Some of these results are doubtful; see the notes after them.", "values": {"formation_energy_eV_per_atom": -2.714, "energy_above_hull_meV_per_atom": 0, "band_gap_eV": 1.35, "gap_is_direct": false, "least_direct_gap_eV": 1.36, "density_g_per_cm3": 7.51, "volume_Å3_per_atom": 11.06, "magnetic_order": "antiferromagnetic", "kind_of_order_is_decided_in_this_method": true, "net_moment_μB_per_formula_unit": 0.0, "formation_energy_with_spin_orbit_eV_per_atom": -2.712, "band_gap_with_spin_orbit_eV": 1.35, "dimensions_of_bonding": 3, "is_polar": false, "nearest_neighbours_Å": {"Ta–O": 1.89, "Mn–O": 1.9}, "neighbours": {"Mn": "6 O (4 at 1.90 to 1.96 and 2 at 2.20 to 2.29 Å) [MnO₆ octahedron, uneven bonds, angles 81 to 101°]", "Ta": "6 O at 1.89 to 2.12 Å [TaO₆ octahedron, uneven bonds, angles 77 to 104°]", "O1": "2 Mn at 1.95 and 1.96 Å and 1 Ta at 1.96 Å", "O2": "1 Ta at 1.89 Å and 2 Mn at 1.90 and 2.29 Å", "O3": "1 Mn at 1.94 Å and 2 Ta at 2.04 and 2.07 Å", "O4": "2 Ta at 1.90 and 2.12 Å and 1 Mn at 2.20 Å"}, "shortest_distances_of_other_pairs_Å": {"Mn–Mn": 2.97, "Ta–Ta": 3.11, "Mn–Ta": 3.49}, "lowest_mixture_of_other_formulas": [{"formula": "MnTa2O6", "space_group": "Pbcn", "share_of_atoms": 0.75, "formation_energy_eV_per_atom": -3.002, "structure_is_from": "the Materials Project"}, {"formula": "MnO2", "space_group": "P4_2/mnm", "share_of_atoms": 0.25, "formation_energy_eV_per_atom": -1.836, "structure_is_from": "the Materials Project"}], "energy_above_that_mixture_meV_per_atom": -4}, "structure": {"cell": {"a": 4.668, "b": 5.002, "c": 5.707, "alpha": 87.1, "beta": 85.89, "gamma": 88.27}, "sites": [["Mn", "2i", 0.0005, 0.2466, 0.3441], ["Ta", "2i", 0.4879, 0.2529, 0.8309], ["O", "2i", 0.2267, 0.9168, 0.388], ["O", "2i", 0.2323, 0.4354, 0.6327], ["O", "2i", 0.2748, 0.4205, 0.1206], ["O", "2i", 0.2801, 0.933, 0.8966]], "relaxed_in": "r²SCAN+U (U = 1.7 eV on Mn)", "before_relaxation": {"source": "a calculated one from the Materials Project", "space_group": "P-1", "cell": {"a": 4.654, "b": 4.999, "c": 5.702, "alpha": 87.06, "beta": 86.24, "gamma": 88.47}, "sites": [["Mn", "2i", 0.0003, 0.2473, 0.3438], ["Ta", "2i", 0.4907, 0.2526, 0.8302], ["O", "2i", 0.2264, 0.9177, 0.3878], ["O", "2i", 0.231, 0.4362, 0.6319], ["O", "2i", 0.2738, 0.4194, 0.1208], ["O", "2i", 0.2788, 0.9312, 0.8955]]}}, "notes_on_the_results": {"notes": ["Through its 6 O, Mn shares edges with 2 Mn, and corners with 8 Ta. Through its 6 O, Ta shares edges with 2 Ta, and corners with 8 Mn.", "Another structure of this formula, one from the Materials Project in space group P2/c, lies 9 meV per atom above the crystal.", "Occupations of the d shells' natural orbitals, out of 1 for each spin, with U = 1.7 eV on Mn: Mn, majority 1.00, 0.99 × 2, 0.98, 0.44 and minority 0.24, 0.13, 0.08, 0.06 × 2.", "The electrons with a U may settle in several states, and this is the lowest that a search found in this cell."]}, "run_times": {"relaxation_and_ground_state": ["r²SCAN+U single point, 8 runs (12 atoms, spin-polarised): from 10 s to 14 s (both of those: 72 k-points, light settings) on 4 vCPUs (AMD EPYC), summing to 97 s.", "r²SCAN+U single point, 18 runs (spin-polarised): from 6 s (24 atoms, 3×3×3 k-mesh, light settings) to 17 s (24 atoms, 144 k-points) on 16 vCPUs (AMD EPYC), summing to 2.8 min.", "r²SCAN+U search for the lowest filling of the orbitals, 2 runs (spin-polarised, light settings): 12 s (24 atoms, 12 k-points) and 15 s (12 atoms, 3×3×3 k-mesh) on 4 vCPUs (AMD EPYC).", "r²SCAN+U relaxation, 2 runs (spin-polarised, 7 steps): 13 s (12 atoms, 72 k-points) and 22 s (24 atoms, 48 k-points) on 16 vCPUs (AMD EPYC).", "r²SCAN+U single point with band energies, 3 runs (24 atoms, spin-polarised): from 11 s (3×3×3 k-mesh, bands at 13 k-points) to 32 s (144 k-points, bands at 113 k-points) on 16 vCPUs (AMD EPYC), summing to 64 s.", "r²SCAN+U+SOC single point with band energies (24 atoms, 3×3×3 k-mesh, bands at 13 k-points): 77 s on 16 vCPUs (AMD EPYC).", "Together these used 1.7 vCPU-hours."]}}